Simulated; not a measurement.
{"material": "amorphous Sb₃₇Ge₂₁Te₄₂", "family": "selector and phase-change alloys", "design": {"base": "Te", "second": "Ge", "second_percent": 21, "third": "Sb", "third_percent": 37, "fourth": null, "fourth_percent": 0}, "nominal_atomic_percent": {"Ge": 21.0, "Sb": 37.0, "Te": 42.0}, "method": "One cell of this glass, which learned potentials quenched from the melt and DFT then relaxed. One cell's values scatter about the glass's. The melts were cooled under a load, which was chosen to bring six trial glasses near their measured densities. So fast a quench leaves more disorder than a real glass has, and the composition may really crystallise or unmix. VASP then calculated the cells in r²SCAN+rVV10 at one k-point, without spin. A cell counts as relaxed if no force is over 0.15 eV/Å. A learned potential proposes how the ions follow a strain or a field, and directions in which it slides are pinned. That can leave one cell's modulus a fifth too high. The moduli are Voigt's averages, an upper bound. Neighbours are counted within 0.4 Å of the sum of their covalent radii but not across four-membered rings, and their means are over the atoms. The mean bond length averages each kind of bond's median. The formation energy is from the elements' crystals and molecules, whose runs had their own cutoff and k-meshes, with no correction. The electrons' responses are plain r²SCAN's. The spectrum is of independent electrons on a finer mesh, with the empty bands raised by HSE06's shift. Tauc's line is fitted where α is 100,000 to 400,000 per cm. The index is at 1550 nm, from that spectrum alone. The index leaves out the defects' absorption, below the Tauc gap or under 0.25 eV in r²SCAN. A nearly gapless cell's index can be a fifth from the others'.", "check_against_measurements": {"summary": "Against measurements on chalcogenide films and glasses, this method's mean error, and its root-mean-square error in a change, were: density 3% low and 4% (32 cases, and 1 with no value); Young's modulus 14% low and 20% (32 cases); index 7% high and 11% (18 cases); dielectric constant κ 4% high and 24% (8 cases, and 2 with no value); Tauc gap 22% low and 29% (27 cases). Over amorphous materials of all sorts, they were 1% high and 2% for 50 bond lengths, and 1% high and 13% for 53 coordination numbers. Between like materials the Tauc gap did no better than predicting no change. There were too few cases to judge dielectric constant κ. No formation energy or thermal conductivity was compared.", "properties": {"density": {"bar": "met", "least_change_taken_as_resolved": "10%"}, "Young's modulus": {"bar": "missed, with an error in a change of 20%, against a bar of 13% and 44% for predicting no change", "least_change_taken_as_resolved": "22%"}, "refractive index": {"bar": "missed, with an error in a change of 11%, against a bar of 3.5% and 22% for predicting no change", "least_change_taken_as_resolved": "13%"}, "mean bond length": {"bar": "missed, with an error in a change of 2.7% among films, against a bar of 2% and 22% for predicting no change", "least_change_taken_as_resolved": "4%"}, "mean coordination number": {"bar": "missed, with an error in a change of 13% (15% among films), against a bar of 10% and 69% for predicting no change", "least_change_taken_as_resolved": "17%"}}, "failed": {"Tauc gap, between like materials": "an error in a change of 29%, against a bar of 9% and 24% for predicting no change"}}, "atoms_in_the_cell": {"Ge": 21, "Sb": 38, "Te": 43}, "density_g_per_cm3": 5.761, "youngs_modulus_gpa": 24.672, "mean_coordination": 2.941, "mean_bond_length_angstrom": 2.814, "formation_energy_ev_per_atom": 0.068, "bulk_modulus_gpa": 20.506, "shear_modulus_gpa": 9.493, "failures": [], "structure_from_the_learned_potential": {"cubic_cell_side_angstrom": 14.777, "positions_angstrom": {"Ge": [[12.607, 1.273, 14.346], [0.71, 6.793, 5.586], [9.559, 4.964, 8.016], [12.025, 11.533, 3.887], [2.771, 7.848, 2.287], [2.811, 3.773, 12.045], [14.214, 4.847, 10.526], [14.087, 6.546, 1.503], [4.652, 14.425, 1.253], [1.848, 8.14, 14.765], [5.275, 11.337, 10.77], [5.034, 5.256, 14.523], [5.44, 0.341, 8.559], [1.332, 5.264, 7.397], [4.856, 8.212, 7.87], [5.301, 13.2, 13.977], [3.501, 1.285, 12.372], [9.344, 8.924, 0.322], [7.288, 5.151, 8.889], [13.533, 8.986, 12.707], [9.976, 5.45, 14.439]], "Sb": [[3.465, 12.103, 2.211], [4.975, 2.629, 2.261], [5.817, 10.269, 1.423], [1.083, 9.852, 3.243], [7.01, 7.788, 9.319], [11.852, 0.299, 11.058], [12.982, 4.218, 4.74], [3.276, 14.029, 7.519], [8.712, 9.337, 7.589], [1.988, 14.442, 3.519], [1.477, 12.715, 0.097], [10.091, 14.5, 1.807], [5.854, 3.785, 7.127], [13.719, 3.655, 13.857], [0.487, 2.312, 4.195], [2.013, 8.477, 10.69], [7.512, 1.396, 7.172], [14.147, 0.766, 6.429], [7.093, 1.519, 3.877], [6.801, 13.414, 10.04], [7.421, 11.649, 14.245], [4.855, 8.574, 5.227], [6.968, 9.676, 12.094], [10.77, 12.373, 7.499], [5.688, 7.024, 1.742], [12.844, 7.06, 5.624], [7.421, 11.082, 3.762], [13.859, 14.132, 12.976], [1.652, 1.55, 8.153], [4.599, 2.675, 9.52], [10.656, 2.488, 5.399], [6.843, 3.766, 11.114], [13.026, 10.027, 9.579], [4.944, 11.464, 5.444], [3.34, 11.98, 12.54], [10.789, 7.726, 11.384], [9.88, 1.16, 14.033], [13.771, 12.815, 2.033]], "Te": [[7.275, 13.885, 2.406], [2.519, 3.291, 6.006], [3.699, 10.374, 8.876], [9.513, 10.307, 10.881], [6.085, 0.362, 12.425], [6.608, 3.206, 0.034], [9.498, 2.488, 2.615], [0.515, 10.939, 11.084], [1.711, 9.175, 5.937], [13.662, 3.972, 7.979], [2.406, 14.245, 10.822], [2.609, 4.311, 0.005], [1.425, 5.747, 3.225], [11.038, 2.831, 8.529], [13.186, 8.478, 3.199], [0.407, 13.076, 5.379], [2.344, 0.719, 14.767], [10.892, 7.128, 8.499], [9.819, 13.64, 12.395], [12.942, 13.406, 9.079], [5.442, 5.081, 3.757], [7.804, 8.331, 5.026], [14.776, 9.985, 0.15], [11.684, 7.643, 14.586], [7.124, 11.864, 7.296], [12.312, 4.616, 2.04], [14.513, 7.655, 9.08], [8.477, 6.52, 12.415], [3.479, 6.158, 8.754], [0.553, 6.854, 12.8], [3.913, 9.171, 13.506], [10.039, 10.96, 2.117], [8.589, 1.579, 9.801], [13.068, 0.833, 2.153], [4.293, 0.217, 5.031], [12.174, 12.368, 14.487], [11.859, 4.449, 11.847], [9.193, 4.921, 5.441], [12.735, 10.488, 6.708], [8.659, 6.724, 1.764], [10.801, 13.696, 5.004], [0.295, 2.409, 11.641], [5.005, 5.971, 12.033]]}}, "structure_relaxed_by_dft": {"cubic_cell_side_angstrom": 14.97, "positions_angstrom": {"Ge": [[12.86, 1.362, 14.621], [0.831, 6.795, 5.732], [9.669, 5.028, 8.171], [12.1, 11.614, 3.944], [2.9, 8.019, 2.322], [2.949, 3.871, 12.328], [14.263, 4.986, 10.692], [14.423, 6.654, 1.609], [4.664, 14.649, 1.108], [1.735, 8.209, 0.027], [5.202, 11.481, 10.904], [5.195, 5.285, 14.683], [5.545, 0.337, 8.739], [1.363, 5.276, 7.642], [4.871, 8.325, 7.946], [5.225, 13.233, 14.108], [3.57, 1.271, 12.466], [9.531, 8.958, 0.3], [7.367, 5.174, 8.963], [13.579, 9.004, 12.924], [10.235, 5.49, 14.42]], "Sb": [[3.542, 12.39, 2.218], [5.122, 2.568, 2.238], [5.714, 10.375, 1.508], [1.146, 9.984, 3.341], [7.071, 7.869, 9.321], [12.099, 0.321, 11.261], [13.246, 4.32, 4.766], [3.322, 14.281, 7.677], [8.717, 9.542, 7.595], [2.058, 14.7, 3.727], [1.386, 12.785, 0.148], [10.389, 14.722, 1.748], [6.07, 3.634, 7.189], [14.004, 3.746, 14.091], [0.654, 2.334, 4.32], [1.906, 8.639, 10.787], [7.678, 1.228, 7.333], [14.396, 0.85, 6.568], [7.261, 1.32, 3.8], [6.84, 13.531, 10.255], [7.329, 11.613, 14.403], [4.878, 8.702, 5.271], [6.796, 9.701, 12.237], [10.965, 12.584, 7.58], [5.898, 6.991, 1.719], [13.146, 7.163, 5.723], [7.414, 11.344, 3.72], [14.062, 14.362, 13.253], [1.727, 1.64, 8.28], [4.702, 2.699, 9.642], [10.85, 2.675, 5.374], [6.937, 3.779, 11.217], [13.122, 10.102, 9.632], [4.971, 11.6, 5.448], [3.231, 12.078, 12.66], [10.81, 8.06, 11.333], [10.121, 1.256, 14.254], [13.981, 12.998, 2.053]], "Te": [[7.515, 14.08, 2.064], [2.644, 3.381, 6.12], [3.662, 10.481, 8.959], [9.358, 10.506, 11.029], [6.13, 0.234, 12.616], [6.708, 3.165, 14.963], [9.675, 2.541, 2.669], [0.367, 11.129, 11.103], [1.754, 9.237, 5.998], [13.71, 4.029, 8.162], [2.402, 14.439, 10.869], [2.725, 4.485, 0.033], [1.57, 5.879, 3.329], [11.132, 2.923, 8.764], [13.477, 8.584, 3.306], [0.473, 13.327, 5.589], [2.331, 0.632, 14.859], [10.949, 7.275, 8.543], [9.991, 13.915, 12.587], [13.103, 13.595, 9.233], [5.587, 5.07, 3.751], [7.859, 8.573, 5.039], [14.831, 10.072, 0.158], [11.893, 7.67, 14.839], [7.086, 11.981, 7.415], [12.502, 4.827, 2.13], [14.691, 7.8, 9.087], [8.678, 6.636, 12.502], [3.503, 6.308, 8.953], [0.497, 6.927, 12.959], [3.766, 9.331, 13.657], [10.19, 10.995, 2.122], [8.636, 1.506, 9.963], [13.376, 0.831, 2.224], [4.443, 0.272, 5.176], [12.249, 12.689, 14.745], [11.997, 4.358, 12.158], [9.213, 4.953, 5.582], [12.95, 10.684, 6.787], [8.814, 6.717, 1.704], [10.838, 13.773, 5.059], [0.41, 2.636, 11.86], [5.163, 6.024, 12.205]]}}, "run_times": ["melt and quench on a learned NEP in LAMMPS, and an anneal on PET-MAD-S 1.6, 6 runs (98 to 102 atoms): 804 to 1,618 s each on 4 vCPUs (AMD EPYC, Intel Xeon).", "r²SCAN+rVV10 relaxation in VASP, 6 runs (98 to 102 atoms): 771 to 1,585 s each on 16 vCPUs (AMD EPYC).", "r²SCAN response to a field in VASP (98 atoms): 3,416 s on 16 vCPUs (AMD EPYC).", "r²SCAN+rVV10 force constants in VASP (98 atoms): 512 s on 16 vCPUs (AMD EPYC).", "r²SCAN+rVV10 elastic constants in VASP, 6 runs (98 to 102 atoms): 996 to 1,717 s each on 16 vCPUs (AMD EPYC).", "HSE06 levels in VASP, 4 runs (98 to 102 atoms): 137 to 325 s each on 16 vCPUs (AMD EPYC, Intel Xeon).", "r²SCAN optical spectrum in VASP, 4 runs (98 to 102 atoms): 518 to 724 s each on 16 vCPUs (AMD EPYC).", "r²SCAN response to a field in VASP, with no result, 3 runs: 64 to 8,994 s each on 16 vCPUs (AMD EPYC, Intel Xeon)."]}